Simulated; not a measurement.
{"formula": "SrLa2Al2O7", "space_group": "I4/mmm", "property": "point defect", "of": {"defect": "N on O's site", "site": ["O", "4e", 0, 0, 0.2992]}, "method": {"name": "DD-RSH-CAM supercell at one k-point, with the atoms held where r²SCAN left them after a search in PBEsol, and corrected for its size", "program": "VASP 6.6.1, with our DFT code for the band gap and the permittivities, and pydefect 0.10.1 for the correction", "known_error": "Four deep acceptors' levels were 0.4 to 1.2 eV deeper than measured."}, "notes": ["In our tests on nine oxides of Zn, Cd or main-group metals, DD-RSH-CAM's gap was always wider than the measured one, by 0.7 eV on average. So this gap may be too wide, and levels may lie nearer one edge or both than is given.", "The remaining notes are on the crystal's structure and ground state.", "The gap in r²SCAN is typically 20 to 30% too narrow, by our tests."], "caution": "Some of these results are doubtful; see the notes after them.", "structure": {"cell": {"a": 3.751, "c": 20.582}, "sites": [["Sr", "2a", 0, 0, 0], ["La", "4e", 0, 0, 0.1801], ["Al", "4e", 0, 0, 0.4107], ["O", "2b", 0, 0, 0.5], ["O", "4e", 0, 0, 0.2992], ["O", "8g", 0, 0.5, 0.099]], "relaxed_in": "r²SCAN", "starting_structure": "a calculated one from the Materials Project"}, "values": {"host_band_gap_eV": 5.63, "stable_charges": [3, 0, -1], "further_charges_may_be_stable": true, "transition_levels": [{"charges": "+3/0", "above_valence_band_eV": 2.04, "below_conduction_band_eV": 3.59}, {"charges": "0/-1", "above_valence_band_eV": 2.81, "below_conduction_band_eV": 2.82}]}, "ground_state": {"method": "r²SCAN", "program": "our DFT code", "energy_above_hull_meV_per_atom": 8, "magnetic_order": "none"}, "notes_on_the_results": {"notes": ["Charges from +3 to −1 were calculated, in a supercell of 108 atoms whose images lie 11.3 Å apart. There, at one mean-value k-point, away from Γ, VASP relaxed 23 defect structures with PBEsol, and then, with r²SCAN, the best at each charge that the defect held. A relaxation stops, often at its first step in the second functional, once it is predicted to gain under 4 meV more in the first or 8 meV in the second, and that gain is counted. One that runs out of steps may have up to 50 meV left. The size correction (after Kumagai and Oba) uses a static permittivity of 20 to 26 by axis. Of three sites it is on the one that is lowest at a charge of −1, by 0.38 and 0.77 eV in PBEsol. Its other charges were started only there, and on another site its levels may differ.", "VASP then ran DD-RSH-CAM on five of the defect's structures and on the perfect cell, with the atoms held. Those are the states that were stable in r²SCAN or might become so, and the hybrid hasn't tested any other charge. The valence-band top is the perfect cell's highest level, moved by r²SCAN's step from its k-point to the true top, and the gap of 5.6 eV is DD-RSH-CAM's by our DFT code. DD-RSH-CAM's share of exact exchange falls from 100% at short range to 25% at long range, which is the inverse of the crystal's electronic permittivity, and is half way between at 0.3 Å.", "As the Fermi level rises through the gap, the defect's charge goes from +3 to 0, then −1. (+3/0) lies 2.04 eV above the valence-band top and 3.59 eV below the conduction-band bottom. It takes more than one electron at once (negative U), and there the charge +2 lies 0.14 eV higher and +1 lies 0.26 eV higher. (0/−1) lies 2.81 eV above the valence-band top and 2.82 eV below the conduction-band bottom.", "Counting from the valence-band top, the study from r²SCAN's energies, in HSE06's gap of 4.4 eV, has (+3/0) at 1.02 eV; (0/−1) at 1.89 eV. That puts (+3/0) 3.35 eV and (0/−1) 2.48 eV below HSE06's conduction-band bottom.", "At a charge of −1, it has 1 Al at 2.19 Å and 5 La at 2.43 to 2.64 Å, where O had 1 Al at 2.29 Å and 5 La at 2.45 to 2.69 Å. At a charge of 0, with one unpaired electron and 71% of the atoms' spin on one N, it has 5 La at 2.34 to 2.71 Å and 1 Al at 2.52 Å, where O had 1 Al at 2.29 Å and 5 La at 2.45 to 2.69 Å. At a charge of +3, with two unpaired electrons and 87% of the atoms' spin on one N and one O, it has 1 O at 1.27 Å and 3 La at 2.59 Å, where O had 1 Al at 2.29 Å and 5 La at 2.45 to 2.69 Å (of which 2 La are now 3.22 Å away and 1 Al is now 2.55 Å away), and lies 0.4 Å off the site, and one O atom has moved 2.6 Å towards the defect's site.", "At a charge of +3, DD-RSH-CAM leaves a force of 1.9 eV/Å, net of any in the perfect cell, on an atom, so that state might gain up to some tenths of an eV by relaxing.", "Much of the conduction-band bottom lies on La, whose 4f levels r²SCAN misplaces, so the defect's levels are less sure than usual.", "No charge more positive than +3 was calculated, though it may reach one, so a level may be missing. Each charge's spin was chosen at a k-point that splits degenerate levels, and in PBEsol unless another came close there, so a higher one may be the true one. Only the nearest neighbours are listed, so longer bonds may be left out."]}, "run_times": {"this_property": ["Our DFT code, r²SCAN DFPT permittivity and Born charges with their ground state (12 atoms, 72 k-points, further k-points of its own for the field's response): 25 s on 4 vCPUs (Intel Xeon Platinum 8259CL).", "Our DFT code, RPA@r²SCAN dielectric matrix at one q-point with its ground state (12 atoms, 9 k-points, 1,300 empty bands, 150 eV screening cutoff): 18 s on 16 vCPUs (AMD EPYC).", "Our DFT code, DD-RSH-CAM single point (12 atoms, 49 k-points): 14 s on 16 vCPUs (AMD EPYC).", "Our DFT code, DD-RSH-CAM's screened stand-in single point with band energies (12 atoms, 49 k-points, bands at 4 k-points): 26 s on 16 vCPUs (AMD EPYC).", "Our DFT code, r²SCAN single point (12 atoms, 72 k-points): 7 s on 4 vCPUs (Intel Xeon Platinum 8488C).", "Our DFT code, HSE06 single point with band energies (12 atoms, 49 k-points, bands at 4 k-points): 49 s on 16 vCPUs (AMD EPYC).", "Our DFT code, r²SCAN single point with band energies (12 atoms, 144 k-points, bands at 4 k-points): 8 s on 4 vCPUs (Intel Xeon).", "Our DFT code, r²SCAN DFPT Γ-point phonons, permittivity and Born charges with their ground state (12 atoms, 72 k-points, further k-points of its own for the field's response): 82 s on 4 vCPUs (Intel Xeon Platinum 8124M).", "pydefect, finite-size charge corrections, 30 runs: 2 to 4 s each on 4 vCPUs, summing to 76 s.", "Its runs, timed or not, include those on the perfect crystal, and the semilocal search for the defect's structures."]}}